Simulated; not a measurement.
{"formula": "LaRuSbO", "space_group": "P4/nmm", "property": "band gap", "method": {"name": "HSE06, without phonons or spin–orbit coupling, but for the values that name the coupling", "program": "dft", "known_error": "In our tests HSE06 closed several narrow gaps, of up to 0.3 eV, and an optical one of 0.75 eV. A zero can also be false where the real crystal has a lower symmetry."}, "notes": ["The calculation keeps the crystal's symmetry, so it could miss a gap that needs orbitals or charges to order, or atoms to pair."], "values": {"band_gap_eV": 0.0, "band_gap_with_spin_orbit_eV": 0.0}, "structure": {"origin_choice": 2, "cell": {"a": 4.257, "c": 8.922}, "sites": [["La", "2c", 0.25, 0.25, 0.3727], ["Ru", "2a", 0.75, 0.25, 0], ["Sb", "2c", 0.25, 0.25, 0.8377], ["O", "2b", 0.75, 0.25, 0.5]], "relaxed_in": "r²SCAN", "starting_structure": "a calculated one from the Alexandria database"}, "ground_state": {"method": "r²SCAN", "program": "dft", "energy_above_hull_meV_per_atom": 21, "band_gap_eV": 0.0, "band_gap_with_spin_orbit_eV": 0.0, "magnetic_order": "none"}, "notes_on_the_results": {"notes": ["When HSE06 is made self-consistent with spin–orbit coupling, any gap is still under 0.05 eV."]}, "run_times": {"this_property": ["HSE06 single point with band energies (8 atoms, 147 k-points, bands at 5 k-points): 29 s on 16 vCPUs (AMD EPYC).", "HSE06 single point (8 atoms, 147 k-points): 20 s on 16 vCPUs (AMD EPYC).", "HSE06+SOC single point with band energies (8 atoms, 147 k-points, bands at 3 k-points): 98 s on 32 vCPUs (AMD EPYC).", "Together these used 65 vCPU-minutes."]}}